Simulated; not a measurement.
{"formula": "ThNiPH", "space_group": "P4/nmm", "property": "Bader charges", "method": {"name": "r²SCAN, with Bader's analysis of the density", "program": "our DFT code", "known_error": "In our tests on over 100 crystals, our DFT code's and VASP's mean charges of an element differed by 0.01 e in the median, and by about 0.3 e at most, in perchlorates, where our DFT code's match a calculation with all the electrons."}, "notes": ["A Bader charge is not an oxidation state: in a salt it's usually smaller, and in an alloy it also counts how the atoms share the space.", "Our own script averages the atoms' charges, and gives any maximum of the density on a bond between two like atoms of a non-metal or metalloid to those atoms.", "Electrons between the atoms, as in an electride, count as an atom's unless the density has a maximum there.", "The values leave out spin–orbit coupling."], "caution": "The crystal's structure or ground state is in some doubt; see the notes after the results.", "values": {"mean_charges_e": {"Th": 1.96, "Ni": -0.11, "P": -1.17, "H": -0.68}, "mean_basin_volumes_Å3": {"Th": 20.3, "Ni": 11.3, "P": 18.7, "H": 7.4}}, "structure": {"origin_choice": 2, "cell": {"a": 3.964, "c": 7.347}, "sites": [["Th", "2c", 0.25, 0.25, 0.3074], ["Ni", "2a", 0.75, 0.25, 0], ["P", "2c", 0.25, 0.25, 0.8331], ["H", "2b", 0.75, 0.25, 0.5]], "relaxed_in": "r²SCAN", "starting_structure": "a calculated one from the Alexandria database"}, "ground_state": {"method": "r²SCAN", "program": "our DFT code", "energy_above_hull_meV_per_atom": 0, "magnetic_order": "none"}, "notes_on_the_results": {"notes": ["The remaining notes are on the crystal's structure and ground state.", "The ground state's bands, in r²SCAN, touch or overlap only slightly, and that functional can close a real gap."]}, "run_times": {"this_property": ["Our DFT code, r²SCAN single point with Bader charges (8 atoms, 810 k-points): 26 s on 4 vCPUs (Intel Xeon)."]}}